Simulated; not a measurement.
{"formula": "LaY3Sb4", "space_group": "Cmmm", "property": "electric field gradients and quadrupole couplings", "method": {"name": "r²SCAN+rVV10", "program": "dft", "known_error": "In our tests on 74 crystals, 83 quadrupole couplings of various elements lay typically 10% from the measured ones, and within 25% four times in five, though small ones can be far off."}, "notes": ["The gradients are for atoms at rest. Vzz is the tensor's principal value of largest size. A coupling is the size of eQVzz/h, for the isotope's tabulated quadrupole moment Q (Stone, IAEA, INDC(NDS)-0833, 2021). A site's number counts its element's sites in the structure's order.", "Spin–orbit coupling is left out, which can move the gradients at and beside Sb. In our tests it moved some heavy elements' by next to nothing, and Bi's in Bi₂Se₃ by over half."], "caution": "Some of these results are doubtful; see the notes after them.", "values": {"sites": {"La": {"Vzz_1e21_V_per_m2": -0.52, "asymmetry": 0.21, "isotope": "139La", "quadrupole_coupling_size_MHz": 2.57, "highest_NQR_line_MHz": 0.547}, "Y1": {"Vzz_1e21_V_per_m2": -0.24, "asymmetry": 0.46}, "Y2": {"Vzz_1e21_V_per_m2": -0.4, "asymmetry": 0.47}, "Sb1": {"Vzz_1e21_V_per_m2": 3.29, "asymmetry": 0.05, "Vzz_axis": "along b (towards a neighbouring Y)", "isotope": "121Sb", "quadrupole_coupling_size_MHz": 43.2, "highest_NQR_line_MHz": 12.9}, "Sb2": {"Vzz_1e21_V_per_m2": -3.19, "asymmetry": 0.02, "Vzz_axis": "along b (along its bonds to La and Y)", "isotope": "121Sb", "quadrupole_coupling_size_MHz": 41.9, "highest_NQR_line_MHz": 12.6}}}, "structure": {"cell": {"a": 8.868, "b": 12.544, "c": 4.439}, "sites": [["La", "2a", 0, 0, 0], ["Y", "2b", 0.5, 0, 0], ["Y", "4f", 0.25, 0.25, 0.5], ["Sb", "4h", 0.2591, 0, 0.5], ["Sb", "4i", 0, 0.2544, 0]], "relaxed_in": "r²SCAN+rVV10", "starting_structure": "a calculated one from the Alexandria database"}, "ground_state": {"method": "r²SCAN+rVV10", "program": "dft", "energy_above_hull_meV_per_atom": 12, "magnetic_order": "none"}, "notes_on_the_results": {"notes": ["By Löwdin's projections, Sb1's p orbital along the axis of Vzz holds 1.34 electrons, and the two across it 1.32 each on average; Sb2's p orbital along the axis of Vzz holds 1.32 electrons, and the two across it 1.34 each on average. These counts move charge from anions to cations, so they compare only between sites with like neighbours, and to about 0.03 electron. In our tests an imbalance of under 0.2 electron followed the gradient poorly.", "At La, Y1 and Y2, a coarser mesh of k-points may change the gradient by up to a quarter, or by 0.04 × 10²¹ V/m² where it is small."]}, "run_times": {"this_property": ["r²SCAN+rVV10 single point with electric field gradients, 2 runs (8 atoms): 13 s (686 k-points) and 21 s (1,920 k-points) on 16 vCPUs (AMD EPYC).", "r²SCAN+rVV10 single point (8 atoms, 384 k-points): 15 s on 16 vCPUs (AMD EPYC).", "Together these used 13 vCPU-minutes."]}}